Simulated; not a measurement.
{"series": "RuCl2(CO)2*, on the clean faces of conductors", "what_changes": "the face", "about": "These values are gathered from the members' own records, and the series may have further members that aren't given here. A pair of members is compared in the methods that have both. The methods disagree on it if two put it in opposite orders, each by more than any stated margin, and it's otherwise too close to tell if one is within that margin. Signs are counted likewise. A percentage is null where the mean size is within the margin. Agreement between methods doesn't show that they're right.", "quantities": [{"quantity": "the energy of Ru(solid) + 2 CH4(g) + 2 H2O(g) + 2 HCl(g) → RuCl2(CO)2* + 7 H2(g), in eV", "methods_and_checks": ["Plane-wave PAW DFT. rev-vdW-DF2 made the structures and vibrations, from starts that learned potentials proposed, and r²SCAN+rVV10, optB88-vdW and RPBE are single points on those structures. optB88-vdW is close kin to rev-vdW-DF2, so their agreement shows little, and RPBE has no dispersion, so it binds large fragments too weakly. A star marks what is adsorbed. Each fragment is alone in its cell on a clean face, where a film that grows is crowded and rough. Energies are electronic, with no zero-point energy unless they say so. Against 9 binding energies of H, O and small molecules on Ru, Rh and Ir, derived from measurements, the mean absolute error was 0.33 eV (29% of the mean size) in rev-vdW-DF2, 0.49 (43%) in r²SCAN+rVV10, 0.33 (29%) in optB88-vdW and 0.29 (25%) in RPBE. In rev-vdW-DF2, all of them were too strong. RPBE's error is mostly that of NH₃ and two alkanes, which it binds too weakly or not at all. In rev-vdW-DF2, 7 differences between them of over 0.2 eV (0.61 on average) were 25% off, and 100% had the right sign. So rev-vdW-DF2 missed our pass mark (0.2 eV and 25%, with differences under 50% off and 85% right in sign). Trends between faces are barely tested. No measured case had a halogen, a precursor or a large ligand, or was on Mo or a compound. In all 26 whole reactions that were checked against tabulated enthalpies (of metal halides, carbonyls and RuO₄), all four methods put the way from the gaseous precursor to the film too far uphill, by a mean 1.6 to 1.9 eV a molecule (47% to 57% of the mean size). Their spread doesn't show this error, and how it's shared among the steps is unknown."], "members": [{"member": "Ru(0001)", "rev-vdW-DF2": -0.18, "r²SCAN+rVV10": -0.19, "optB88-vdW": -0.42, "RPBE": 1.68}, {"member": "RuAl(100)", "rev-vdW-DF2": -0.48, "r²SCAN+rVV10": -0.1, "optB88-vdW": -0.87, "RPBE": 0.83}, {"member": "RuAl(110)", "rev-vdW-DF2": -0.14, "r²SCAN+rVV10": -0.26, "optB88-vdW": -0.24, "RPBE": 1.83}], "agreement": {"margin": 0.05, "all methods but RPBE": {"on_each_member's_sign": {"agree": 3, "disagree": 0}, "on_each_pair's_order": {"agree": 0, "disagree": 3}}, "all methods": {"on_each_member's_sign": {"agree": 0, "disagree": 3}, "on_each_pair's_order": {"agree": 0, "disagree": 3}}, "r²SCAN+rVV10 against rev-vdW-DF2": {"on_each_member's_sign": {"agree": 3, "disagree": 0}, "on_each_pair's_order": {"agree": 0, "disagree": 2, "too_close_to_tell": 1}, "mean_difference": 0.0833, "mean_absolute_difference_as_percent_of_the_mean_size": 63.8, "mean_absolute_difference_in_changes_between_members_as_percent_of_their_mean_size": 147.1}, "optB88-vdW against rev-vdW-DF2": {"on_each_member's_sign": {"agree": 3, "disagree": 0}, "on_each_pair's_order": {"agree": 2, "disagree": 0, "too_close_to_tell": 1}, "mean_difference": -0.243, "mean_absolute_difference_as_percent_of_the_mean_size": 91.2, "mean_absolute_difference_in_changes_between_members_as_percent_of_their_mean_size": 85.3}, "RPBE against rev-vdW-DF2": {"on_each_member's_sign": {"agree": 0, "disagree": 3}, "on_each_pair's_order": {"agree": 2, "disagree": 0, "too_close_to_tell": 1}, "mean_difference": 1.71, "mean_absolute_difference_as_percent_of_the_mean_size": 642.5, "mean_absolute_difference_in_changes_between_members_as_percent_of_their_mean_size": 194.1}}}]}